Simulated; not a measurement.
{"property": "adsorption energy", "adsorbate": "AlHMe2", "adsorbate_name": "hydridodimethylaluminium", "adsorbate_formula": "C2H7Al", "surface": "bare Mo(110)", "series": ["Adsorption of compounds of Al on bare Mo(110), changing the ligands", "Adsorption of AlHMe2 on the close-packed faces of bare metals, changing the metal", "Adsorption of AlHMe2 on the metals, nitrides and oxides that meet in selective deposition, changing the surface"], "definition": "The energy of the slab with one adsorbate, less those of the relaxed clean slab and the free adsorbate, so that a negative one means binding. It has no zero-point, thermal or spin–orbit term.", "method": "Plane-wave PAW DFT, with a dipole correction and Gaussian smearing of 0.2 eV, extrapolated to none. r²SCAN+rVV10 relaxed the slabs at a cutoff of 570 eV with a Γ-centred 3×3 mesh. rev-vdW-DF2 and vdW-DF2 each relaxed the lowest structure and its references again, with no search of its own (so a looser form may be lower in it) and with the slab scaled to its own lattice, at 510 eV (570 for vdW-DF2). The free adsorbate is in a box, at Γ with 0.01 eV of smearing, relaxed from a conformer that the learned potential OrbMol chose. The DFT code's cutoffs are the middle of a smooth edge, and its single points have its search for lower electronic states. The slab's runs have no spin.", "slab": "The slab was cut from the bulk crystal, with 4 atomic layers. The lowest 2 are held at the bulk's places. Its cell has 64 Mo, and one adsorbate on one side, which is 0.89 per nm².", "search": "The learned potential PET-MAD with D3 and another learned potential proposed poses from 240 starts and 48 further moves. DFT took a few steps in 13 trials, and went on to relax 5. The search was for the whole molecule, and didn't look for its reactions, whose products may lie much lower. Starts were put in contact, so a barrier may lie between the gas and a structure here.", "known_errors": "Against 16 measured energies of NH₃ and small organic molecules on Cu, Ag, Au and Pt, r²SCAN+rVV10 failed our check. It missed them by 0.22 eV on average (31% of their mean), always binding too strongly, and changes between like cases by 0.22 eV (42%). The other methods' errors in the energies were 11% in rev-vdW-DF2, 34% in vdW-DF2 and 55% in RPBE (4 cases). None of those adsorbates had Al. Against the RPA on its own structures, on Cu, Ru, Mo and TiN, r²SCAN+rVV10 bound molecules more strongly by 0.42 eV on average (44%, in 38 cases), and atoms and radicals by 0.45 eV (12%, in 17). rev-vdW-DF2 did so by 21% and 13%. In 70 random cases, two searches that were at least as thorough as this one differed by over 0.05 eV in five (by up to 1.2 eV, or about 50%), and in a sixth only one of them found a minimum with the molecule whole. So a lower structure is missed in a few per cent or more. In 25 cases, 1.3 to 2 times the area moved the energy by 0.02 eV on average (1%), and 0.19 at most. On ten metallic faces two more held layers moved CO's and O's energies by 0.06 eV on average (2%), and by 0.13 at most.", "notes": ["The energies count from a single molecule, but its vapour can be largely dimers or larger clusters, from which it would bind less strongly."], "doubts": ["Some of these results are doubtful; see the notes after them."], "adsorption_energy_eV": {"r²SCAN+rVV10": -2.9, "rev-vdW-DF2": null, "vdW-DF2": -1.62}, "why_null": {"rev-vdW-DF2": "It didn't keep this form in that functional. It is split into CH4Al (bonded to the surface's Mo) and CH3 (bonded to the surface's Mo). Within the adsorbate 1 Al–C bond opened."}, "agreement": "The 2 functionals agree on the sign. They span 1.28 eV, or 44% of r²SCAN+rVV10's value.", "lower_product_from_another_start": {"about": "So in r²SCAN+rVV10 the whole adsorbate is at best metastable. The barrier to this wasn't calculated and may be high, and other products may lie lower.", "binding": "It is split into CH3Al (bonded to the surface's Mo), H (bonded to the surface's Mo) and CH3 (bonded to the surface's Mo). Within the adsorbate 1 Al–H and 1 Al–C bonds opened.", "energy_from_the_same_zero_eV": {"r²SCAN+rVV10": -3.75, "rev-vdW-DF2": -3.37, "vdW-DF2": -2.06}}, "in_r²SCAN+rVV10": {"geometry": {"about": "A bond here is a distance within 0.4 Å of the sum of two covalent radii, or 0.3 Å with H.", "binding": "Its Al is bonded to 3 Mo of the surface; 2 of its H are each bonded to 1 Mo of the surface; 1 of its C is bonded to 2 Mo of the surface.", "bonds_to_the_surface": {"adsorbate Al (which had bonds to 2 C and 1 H) to surface Mo": {"ang": [2.66, 2.67, 2.77], "bond_index_ICOBI": [0.34, 0.33, 0.37]}, "adsorbate H (which had bonds to 1 Al) to surface Mo": {"ang": [1.82], "bond_index_ICOBI": [0.36]}, "adsorbate C (which had bonds to 1 Al and 3 H) to surface Mo": {"ang": [2.33, 2.54], "bond_index_ICOBI": [0.45, 0.19]}, "adsorbate H (which had bonds to 1 C) to surface Mo": {"ang": [2.05], "bond_index_ICOBI": [0.08]}}, "height_of_its_lowest_C_over_the_outermost_Mo_ang": 2.07, "its_most_changed_bonds_free_and_adsorbed_ang": {"Al–C": [[1.948, 2.42], [1.948, 1.952]], "Al–H": [[1.591, 1.821]], "C–H": [[1.093, 1.141], [1.096, 1.108], [1.096, 1.092], [1.092, 1.095]]}, "angles_free_and_adsorbed_deg": {"at its bonded Al": [[118.6, 119.0, 122.4], [83.4, 103.1, 110.2]]}, "largest_move_in_the_slab_but_for_H_ang": {"Mo": 0.11}, "shortest_distance_to_its_periodic_images_ang": 7.34}, "parts_of_the_energy_eV": {"straining_the_slab": 0.18, "straining_the_adsorbate": 3.34, "joining_the_two_in_those_shapes": -6.42}, "rVV10's_term_within_the_whole_eV": -0.42, "bader_charges_e": {"net_on_the_adsorbate's_atoms": -0.24, "at_its_closest_bonds_before_and_after": {"adsorbate H (which had bonds to 1 Al)": [-0.77, -0.63], "adsorbate Al (which had bonds to 2 C and 1 H)": [2.32, 1.74], "adsorbate H (which had bonds to 1 C)": [0.0, -0.06], "adsorbate C (which had bonds to 1 Al and 3 H)": [-0.76, -0.55]}}, "dipole_of_the_free_adsorbate_debye": 0.69, "work_function_clean_and_covered_eV": [4.74, 4.44], "d_band_centre_of_the_clean_site_from_the_fermi_level_eV": {"Mo": -0.22}, "other_relaxed_structures": [{"binding": "Its Al is bonded to 3 Mo of the surface; 1 of its H is bonded to 1 Mo of the surface; 1 of its C is bonded to 1 Mo of the surface.", "closest_bonds": ["adsorbate Al (which had bonds to 2 C and 1 H) to surface Mo, 2.67 Å", "adsorbate H (which had bonds to 1 Al) to surface Mo, 1.82 Å"], "energy_from_the_same_zero_eV": -2.87}, {"binding": "Its Al is bonded to 3 Mo of the surface; 1 of its H is bonded to 1 Mo of the surface.", "closest_bonds": ["adsorbate Al (which had bonds to 2 C and 1 H) to surface Mo, 2.65 Å", "adsorbate Al (which had bonds to 2 C and 1 H) to surface Mo, 2.69 Å"], "energy_from_the_same_zero_eV": -2.77}], "structure": {"about": "In Å, from the slab's nearest atom, with z along the outward normal.", "cell_ang": [[10.891, 0.0, 0.0], [-3.63, 10.268, 0.0], [0.0, 0.0, 28.0]], "adsorbate": ["Al -1.43 0.90 2.07", "H 0.04 -0.15 1.81", "C -1.55 1.44 3.94", "H -0.97 0.79 4.60", "H -2.59 1.42 4.28", "H -1.19 2.46 4.06", "C -2.60 -1.22 2.03", "H -3.62 -1.24 2.45", "H -2.34 -2.33 1.98", "H -1.95 -0.98 2.89"], "nearest_atoms_of_the_slab": ["Mo 0.00 0.00 0.00", "Mo -1.86 -2.55 0.00", "Mo -2.84 -0.06 0.03", "Mo -0.99 2.60 -0.07", "Mo -4.65 -2.58 -0.10", "Mo 0.85 -2.58 -0.04", "Mo 2.68 -0.01 -0.04", "Mo -5.56 0.01 -0.05", "Mo -3.69 2.54 -0.01", "Mo 1.75 2.57 -0.05", "Mo -3.70 -5.14 -0.04", "Mo -0.98 -5.14 -0.04"]}}, "as_the_other_functionals_relaxed_it": {"vdW-DF2": {"lattice_longer_by_percent": 2.7, "binding": "1 of its H is bonded to 1 Mo of the surface; its Al is bonded to 3 Mo of the surface.", "bond_from_its_H_to_Mo_ang": 1.86}}, "orbital_levels_from_the_vacuum_eV": {"about": "An empty level within 1.2 eV of the vacuum is left out.", "r²SCAN+rVV10": {"free_adsorbate": {"highest_filled": -6.74, "lowest_empty": -1.21}}}, "notes_on_the_results": {"doubts": ["It counts as whole, but has 1 Al–C bond stretched by over 18%, and so has gone part of the way to a reaction."]}, "runs_below": "They are those on the slab with its adsorbate, and any that ran out of memory. The references' had like inputs, and are left out with their warnings. The first steps were stopped after six on purpose, which the DFT code can call a failure.", "run_times": ["relaxations with a learned potential, and not DFT (74 atoms): 23 s on one shared H100.", "search for poses with the learned potential PET-MAD-S 1.6.0 and D3 (74 atoms): 1,019 s on 16 vCPUs (AMD EPYC).", "r²SCAN+rVV10 first steps from several poses in the DFT code, 4 runs (74 atoms): 1,132 to 2,097 s each on 8 vCPUs (AMD EPYC).", "r²SCAN+rVV10 relaxation, 2 runs (74 atoms): 416 to 578 s each on 8 vCPUs (AMD EPYC).", "run in the DFT code that needed more memory, 2 runs: 310 to 592 s each on 8 vCPUs (AMD EPYC).", "r²SCAN+rVV10 single point (74 atoms): 487 s on 16 vCPUs (AMD EPYC).", "r²SCAN+rVV10 single point, 3 runs (74 atoms): 414 to 540 s each on 8 vCPUs (AMD EPYC).", "rev-vdW-DF2 relaxation, 2 runs (74 atoms): 648 to 727 s each on 8 vCPUs (AMD EPYC).", "rev-vdW-DF2 single point, 2 runs (74 atoms): 144 to 152 s each on 8 vCPUs (AMD EPYC).", "vdW-DF2 relaxation, 2 runs (74 atoms): 1,054 to 1,538 s each on 8 vCPUs (AMD EPYC).", "vdW-DF2 single point, 2 runs (74 atoms): 85 to 118 s each on 16 vCPUs (AMD EPYC)."]}